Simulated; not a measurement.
{"formula": "K3Rh2IrSe6", "space_group": "C2/m", "property": "Mössbauer parameters", "of": {"nucleus": "193Ir"}, "method": {"name": "r²SCAN", "program": "dft", "known_error": "These runs use's own PAW data, which differ from the ground state's."}, "notes": ["Spin–orbit coupling is left out, which can move the gradients at and beside Ir. In our tests it moved some heavy elements' by next to nothing, and Bi's in Bi₂Se₃ by over half."], "values": {"sites": {"Ir": {"isomer_shift_mm_per_s": -1.05, "quadrupole_splitting_mm_per_s": 1.16, "Vzz_1e21_V_per_m2": 7.55, "asymmetry": 0.0, "Vzz_axis": "at 61° to its shortest bond (to Se)"}}}, "structure": {"cell": {"a": 6.687, "b": 11.58, "c": 7.432, "beta": 107.45}, "sites": [["K", "2a", 0, 0, 0], ["K", "4g", 0, 0.3331, 0], ["Rh", "4h", 0, 0.1667, 0.5], ["Ir", "2d", 0, 0.5, 0.5], ["Se", "4i", 0.2237, 0, 0.6703], ["Se", "8j", 0.2233, 0.3335, 0.6703]], "relaxed_in": "r²SCAN", "starting_structure": "a calculated one from the Alexandria database"}, "ground_state": {"method": "r²SCAN", "program": "dft", "energy_above_hull_meV_per_atom": 3, "magnetic_order": "none"}, "notes_on_the_results": {"notes": ["The parameters are for atoms at rest. Velocities are for the γ ray of 73 keV. The splitting has the sign of eQVzz, for the ground level's tabulated quadrupole moment Q of +751 mb (Stone, IAEA, INDC(NDS)-0833, 2021).", "By Löwdin's projections in the DFT code, Ir's d orbitals hold 7.93 electrons, and dxy + dx²−y² − (dxz + dyz)/2 − dz² is −0.13, with z along the axis of Vzz. These counts move charge from anions to cations, so they compare only between sites with like neighbours, and to about 0.03 electron. A positive imbalance makes Vzz more positive, but uneven p orbitals, which aren't counted, often outweigh it.", "The isomer shift is against Ir metal, from the density at the nucleus by a straight line that is fitted to the measured shifts of 7 sites. So few sites make the known error itself unsure, and five of them are complex ions, which we calculated in salts of our own choice.", "The remaining notes are on the crystal's structure and ground state.", "At its size, the gap in r²SCAN is typically 20 to 40% too narrow, by our tests, and can be under half the real one."]}, "run_times": {"this_property": ["r²SCAN single point with electric field gradients (12 atoms, 180 k-points): 75 s on 4 vCPUs (Intel Xeon).", "r²SCAN single point (12 atoms, 180 k-points): 31 s on 16 vCPUs (Intel Xeon).", "Together these used 13 vCPU-minutes."]}}